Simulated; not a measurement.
{"formula": "C20H28CuNa2O26", "space_group": "C2/m", "property": "magnetic ordering temperature, exchange couplings and magnons", "method": {"name": "r²SCAN+rVV10 fit to collinear orders' energies, with a classical Monte Carlo", "program": "The DFT code and UppASD 6.0.2", "known_error": "Our tests had too few crystals with such spins to give its error."}, "notes": ["These values belong to the calculated collinear order, which may well not be the real one, and another order would have others.", "The couplings are from the energies of collinear orders, with the relaxed crystal held. 10 runs were made, in cells of up to 154 atoms. The k-meshes have 8 to 12 points.", "This fit gave KCuF₃ five times its measured temperature, so with spins on Cu its temperatures may be far too high.", "The remaining notes are on the crystal's structure and ground state.", "r²SCAN binds monovalent Cu in oxides too weakly against divalent Cu and the metal, by about 0.1 eV for each Cu atom in our test against measurement. So it makes Cu₂O unstable against CuO and Cu, though the real one is stable.", "Without a U, the gap in r²SCAN+rVV10 of a compound with moments on an open d shell can be several times too narrow.", "r²SCAN+rVV10 can choose the wrong magnetic order, or give one to a crystal that really has none."], "caution": "The crystal's structure or ground state is in some doubt; see the notes after the results.", "structure": {"cell": {"a": 7, "b": 20.275, "c": 10.28, "beta": 103.08}, "sites": [["Na", "4i", 0.3178, 0, 0.3288], ["Cu", "2a", 0, 0, 0], ["H", "4h", 0, 0.1271, 0.5], ["H", "4h", 0, 0.3671, 0.5], ["H", "8j", 0.0741, 0.3757, 0.0683], ["H", "8j", 0.0811, 0.1262, 0.0664], ["H", "8j", 0.0945, 0.0386, 0.7604], ["H", "8j", 0.1452, 0.4611, 0.949], ["H", "8j", 0.1915, 0.2481, 0.1625], ["H", "8j", 0.2214, 0.4618, 0.3985], ["C", "4h", 0, 0.1804, 0.5], ["C", "4h", 0, 0.3139, 0.5], ["C", "8j", 0.1052, 0.718, 0.6137], ["C", "8j", 0.1067, 0.2123, 0.6132], ["C", "8j", 0.2058, 0.3294, 0.7214], ["C", "8j", 0.2134, 0.1657, 0.7208], ["O", "4g", 0, 0.0974, 0], ["O", "4g", 0, 0.4057, 0], ["O", "4i", 0.0218, 0, 0.7789], ["O", "4i", 0.2861, 0, 0.0778], ["O", "4i", 0.3312, 0, 0.5643], ["O", "8j", 0.1935, 0.1937, 0.1655], ["O", "8j", 0.1901, 0.3111, 0.1682], ["O", "8j", 0.1929, 0.3888, 0.7013], ["O", "8j", 0.2046, 0.1056, 0.6972]], "relaxed_in": "r²SCAN+rVV10", "starting_structure": "a measured one from the Crystallography Open Database"}, "values": {"curie_temperature_K": null}, "ground_state": {"method": "r²SCAN+rVV10", "program": "dft", "energy_above_hull_meV_per_atom": 95, "magnetic_order": "ferromagnetic", "kind_of_order_is_decided_in_this_method": false}, "notes_on_the_results": {"notes": ["They are fitted to E = −Σ J e·e over pairs of unit vectors, so a positive J favours parallel spins. There are 3 couplings, out to 10.7 Å, which take in those of longer bonds. Of the couplings, 2 are too small to tell from none, and taken as none. The fit misses the energies by 0.00 meV per spin, where those energies span 0.00 meV per spin. The spins are Cu 1.0 μB, by the orders' net moments.", "No coupling reaches 0.01 meV, so its spins are as good as free, and there are no values.", "The remaining notes are on the crystal's structure and ground state.", "Its volume ends 6% smaller than in the measured structure from which it began. The calculation leaves out thermal and zero-point expansion.", "The magnetic order is undecided, since the lowest states are too close to rank with confidence."]}, "run_times": {"this_property": ["r²SCAN+rVV10 single point, 10 runs (154 atoms, spin-polarised): from 26 s (8 k-points) to 50 s (12 k-points) on 16 vCPUs (AMD EPYC), summing to 6.5 min."]}}